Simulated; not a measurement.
{"formula": "AgCdGaTe3", "space_group": "Cm", "property": "surface energy and band edges", "of": {"face": "(5 1 -2)", "terminations": ["AgCdGaTe2, with Te at 0.14 Å beneath it as cut", "Te, with AgCdGaTe2 at 0.14 Å beneath it as cut"]}, "method": {"name": "r²SCAN+rVV10 on a slab", "program": "dft"}, "notes": ["The slab's two sides differ, so its energy and stress are their means, and any pair of numbers is in the order of the terminations.", "The slab is bare and stoichiometric. A learned potential (PET-OMat) chose its cut.", "The values leave out spin–orbit coupling.", "The remaining notes are on the crystal's structure and ground state.", "The ground state's two gaps alone don't show whether spin–orbit coupling has inverted the bands.", "r²SCAN+rVV10 puts Cu's and Ag's filled d levels too high, so such a compound's gap is typically 0.6 to 1.1 eV too narrow, and can close.", "With spin–orbit coupling a gap in r²SCAN+rVV10 is usually too narrow, unless the bands are inverted, so it needn't be nearer the real one than the gap without."], "caution": "Some of these results are doubtful; see the notes after them.", "values": {"mean_surface_energy_J_per_m2": null, "ionisation_energy_eV": null, "electron_affinity_eV": null}, "structure": {"cell": {"a": 14.825, "b": 4.427, "c": 6.43, "beta": 115.76}, "sites": [["Ag", "2a", 0, 0, 0], ["Cd", "2a", 0.3273, 0, 0.3238], ["Ga", "2a", 0.6592, 0, 0.6402], ["Te", "2a", 0.1593, 0, 0.8831], ["Te", "2a", 0.5006, 0, 0.2534], ["Te", "2a", 0.8247, 0, 0.59]], "relaxed_in": "r²SCAN+rVV10", "starting_structure": "a calculated one, made by putting other elements into a structure from the Materials Project or the Crystallography Open Database and relaxing it with the learned potential PET-OMat", "slab": {"atoms": 48, "thickness_A": 18.0, "surface_cell": {"a": 7.73, "b": 10.94, "gamma": 90.7}}}, "ground_state": {"method": "r²SCAN+rVV10", "program": "dft", "energy_above_hull_meV_per_atom": 22, "magnetic_order": "none"}, "notes_on_the_results": {"notes": ["As cut, the slab has an electric field inside, from a polar cut or from charge that passes between its sides, and it wasn't relaxed. Another termination of this face needn't have one. Such a field tilts a slab's levels, and makes its energy depend on its thickness. So its figures are unreliable, and none is given as a value.", "The cut breaks 2.4 Ag–Te (2.75 to 2.77 Å), 2.4 Cd–Te (2.80 to 2.81 Å) and 2.4 Ga–Te (2.61 to 2.71 Å) bonds per nm², for the two new faces together."], "on_the_method": {"known_error": "None applies, since it gives no value."}}, "run_times": {"this_property": ["The learned potential PET-OMat, first guess at the structure, which DFT may not use (6 atoms): 9 s on 4 vCPUs (Intel Xeon).", "The learned potential PET-OMat, screening and relaxations of candidate slabs, 4 runs (at most 128 atoms): from 34 s (1 face) to 4.3 min (15 faces) on 16 vCPUs, summing to 6.8 min.", "r²SCAN+rVV10 relaxation in a fixed cell (30 atoms, 8 k-points, cell with vacuum, 6 steps): 3.4 min on 4 vCPUs (Intel Xeon 6975P-C).", "r²SCAN+rVV10 single point, 4 runs: from 22 s (6 atoms, 240 k-points) to 9.5 min (6 atoms, 1,170 k-points) on 4 vCPUs, summing to 11 min.", "r²SCAN+rVV10 relaxation in a fixed cell, 4 runs (cell with vacuum): from 24 s (18 atoms, 15 k-points, 5 steps) to 96 s (48 atoms, 8 k-points, 6 steps) on 16 vCPUs (AMD EPYC), summing to 3.8 min.", "r²SCAN+rVV10 single point, 14 runs: from 13 s (12 atoms, 96 k-points) to 3.1 min (48 atoms, 49 k-points, cell with vacuum) on 16 vCPUs (AMD EPYC), summing to 15 min.", "r²SCAN+rVV10 single point, 3 runs: from 25 s (6 atoms, 168 k-points) to 37 s (18 atoms, 15 k-points, cell with vacuum) on 4 vCPUs (AMD EPYC), summing to 93 s.", "r²SCAN+rVV10 single point with band energies, 2 runs (cell with vacuum): 2.2 min (48 atoms, 15 k-points, bands at 17 k-points) and 2.7 min (24 atoms, 91 k-points, bands at 32 k-points) on 16 vCPUs (AMD EPYC).", "r²SCAN+rVV10 single point with band energies, 2 runs (6 atoms, bands at 1 k-point): 9 s (72 k-points) and 16 s (135 k-points) on 4 vCPUs (AMD EPYC).", "HSE06 single point with band energies, 2 runs (6 atoms, 72 k-points): 18 s (bands at 1 k-point) and 24 s (bands at 5 k-points) on 16 vCPUs (AMD EPYC).", "HSE06 single point (6 atoms, 72 k-points): 50 s on 16 vCPUs (Intel Xeon).", "HSE06 single point, 2 runs (cell with vacuum): 83 s (18 atoms, 15 k-points) and 2.9 min (30 atoms, 6 k-points) on 16 vCPUs (AMD EPYC).", "Together these used 11 vCPU-hours.", "These runs were for 5 cuts of its faces together."]}}